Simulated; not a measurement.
{"formula": "MgHgS2", "space_group": "P3m1", "property": "lattice thermal conductivity", "of": {"temperature_K": 600}, "method": {"name": "the phonons' Boltzmann equation with three-phonon, four-phonon and isotope scattering, and wave-like tunnelling between branches, on forces from r²SCAN", "program": "The DFT code, phono3py 4.13 and FourPhonon 1.3, with our own scripts for the force constants", "known_error": "In our tests near 300 K, some in PBEsol, crystals that were too anharmonic for this method or had imaginary modes came out at 0.3 to 4 times the measured value."}, "notes": ["Mg and Hg are ordered here on sites with like surroundings, over which a real sample may mix them at random. The conductivity is the ordered model's. Scattering by disorder is left out, so the disordered alloy's may be several times lower, above all where it mixes unlike masses.", "An element's sites are numbered in the order in which the structure lists them.", "Wavevectors q are in the reciprocal axes of the conventional cell.", "The values leave out spin–orbit coupling."], "caution": "Some of these results are doubtful; see the notes after them.", "structure": {"cell": {"a": 4.108, "c": 6.66}, "sites": [["Mg", "1a", 0, 0, 0], ["Hg", "1b", "1/3", "2/3", 0.4892], ["S", "1a", 0, 0, 0.6309], ["S", "1b", "1/3", "2/3", 0.105]], "relaxed_in": "r²SCAN", "starting_structure": "a calculated one from the Open Quantum Materials Database"}, "values": {"conductivity_W_per_m_K": null}, "ground_state": {"method": "r²SCAN", "program": "dft", "energy_above_hull_meV_per_atom": 40, "magnetic_order": "none"}, "notes_on_the_results": {"notes": ["The conductivity isn't settled, since in displacements as large as thermal motion's at 600 K the cubic forces are 37.5% of the harmonic ones, and we trust force constants of the lattice at rest only up to 30%. The fitted force constants give no imaginary phonon.", "Its phonons' widths are on average 10.1% of their frequencies, where we trust this perturbation theory only up to 8%. Without four-phonon scattering, whose calculated rates are unsure once they are so high, the mean width would be 5.1%. The solution itself came to 1.48 W/(m K), as a mean over directions. That and the figures below may be far off, and count as no values. In our tests, crystals that were too anharmonic mostly came out at 0.4 to 0.9 times their measured conductivities, but CuI at 4 times. The force constants were fitted to the forces in 150 randomly displaced supercells, with Born charges found by perturbation theory with r²SCAN.", "By direction, the solution came to 1.88 W/(m K) in the plane of a and b, and 0.68 along c.", "The heat capacity is 1.66 MJ/(m³ K). In displacements as large as classical thermal motion's, the cubic forces are 38% of the harmonic ones. The strongest bonds set that figure, which says little of a loosely held atom. Over all the modes, most of which carry little heat, the phonons' widths are on average 10.1% of their frequencies, and would be 5.1% without four-phonon scattering. Four-phonon collisions make 42% of the scattering of those that carry the heat.", "Half of the heat is carried by phonons below 104 cm⁻¹, and nine tenths below 155, in a spectrum that reaches 380. Half is carried by free paths of over 5.5 nm, in modes that hold 3.7% of the heat capacity. Half is carried by phonons that are faster than 2.8 km/s, and half by those that live longer than 1.8 ps. These medians follow whichever modes still carry the heat, so more scattering can raise them. Those figures are of the mean over directions. In the worst one, half of the heat is carried by modes that hold 0.16% of the heat capacity, and the carriers' velocities have a median component that way of 1.5 km/s, and their lifetimes a median of 8.3 ps. In the best, those are 2.3%, 2.3 km/s and 1.7 ps.", "By frequency, in steps of 25 cm⁻¹ from zero, the shares of the heat are 20, 7, 7, 13, 24, 17, 3, 2 and 2%, with 5% above 225. By branch, counted from the lowest at each wavevector, the first 6 carry 7, 11, 12, 38, 23 and 4%, and the other 6 together 5%.", "These are the 8 modes with the largest shares of the heat on this mesh of 3,971 wavevectors, each with its number of equivalent wavevectors, its frequency, speed and lifetime, and their joint share: branch 2 at q = (1/19, 0, 0), ×6, 9 cm⁻¹, 1.8 km/s, 110 ps, 3.3%; branch 3 at q = (1/19, 0, 0), ×6, 19 cm⁻¹, 3.3 km/s, 23 ps, 2.3%; branch 2 at q = (1/19, 0, 1/11), ×6, 13 cm⁻¹, 2.4 km/s, 32 ps, 1.4%; branch 3 at q = (0, 0, 1/11), ×2, 20 cm⁻¹, 4.3 km/s, 22 ps, 1.2%; branch 1 at q = (1/19, 0, 0), ×6, 8 cm⁻¹, 1.5 km/s, 55 ps, 1.2%; branch 2 at q = (0, 1/19, 1/11), ×6, 12 cm⁻¹, 2.0 km/s, 31 ps, 1.0%; branch 1 at q = (0, 1/19, 1/11), ×6, 10 cm⁻¹, 1.4 km/s, 54 ps, 0.8%; branch 3 at q = (0, 1/19, 1/11), ×6, 25 cm⁻¹, 3.3 km/s, 8.6 ps, 0.7%. The modes nearest Γ also stand for the longer waves that the mesh misses, so their shares, and those of the lowest frequencies, depend on the mesh. The four-phonon rates are sampled at random, so the lifetime and share of a mode that is scattered mostly that way can be far off.", "It would be 84% higher without four-phonon scattering, 1% higher with one isotope of each element, and 2% lower by relaxation times, which treat every collision as resisting the flow. The rise without four-phonon scattering is more than those collisions' share suggests, partly since it rests on modes with little other scattering, which are sampled coarsely. Tunnelling between modes gives 11% of it, or 0.17 W/(m K), which is left out of the shares of the heat above. Our own correction for the longest sound waves, which phono3py's mesh samples poorly, gives 5% of the conductivity. In grains of 100 nm, whose walls scatter every phonon, it is 1.32 W/(m K), or 89% as much. Of the heat in those grains, tunnelling aside, half is carried below 109 cm⁻¹ and nine tenths below 170, and the lowest three branches carry 23%. With the bulk crystal's tunnelling, the conductivity within such a grain is 1.70 W/(m K) along a, 1.70 along b and 0.54 along c. Tunnelling isn't calculated again for the mean values without four-phonon scattering, with one isotope of each element and in grains, but is held at 0.17 W/(m K).", "By the fitted force constants, the lowest optical mode at Γ is 46 cm⁻¹, moving the atoms mostly perpendicular to c, with 44% of its kinetic energy on S (44% on S2), 34% on Mg and 22% on Hg; and the lowest mode of the waves that double the cell, at M, is 21 cm⁻¹, moving the atoms mostly perpendicular to c, with 93% of its kinetic energy on Hg. Under 40 cm⁻¹ the fit can be off by tens of cm⁻¹, and can hide a weak instability.", "At 600 K its phonons are strongly damped. Heat then also shifts their frequencies, which is left out, and can change the value by a third or more.", "A separate calculation of its harmonic spectrum, by frozen waves, found no imaginary mode at its own wavevectors.", "The remaining notes are on the crystal's structure and ground state.", "Another structure of this formula, one from Alexandria in space group Pna2_1, lies 5 meV per atom below the crystal.", "Without spin–orbit coupling, a narrow gap in r²SCAN of a compound of Sb, Te, Hg or Tl can be too wide as well as too narrow."]}, "run_times": {"this_property": ["Drawing of randomly displaced supercells: 1 s on 4 vCPUs (Intel Xeon).", "r²SCAN single point, 24 runs: from 8 s (32 atoms, 12 k-points) to 24 s (32 atoms, 36 k-points) on 16 vCPUs (AMD EPYC), summing to 4.7 min.", "r²SCAN single point, 130 runs: from 10 s (16 atoms, 16 k-points) to 25 s (24 atoms, 18 k-points) on 4 vCPUs (AMD EPYC), summing to 38 min.", "r²SCAN DFPT permittivity and Born charges with their ground state (4 atoms, 288 k-points, 1,125-point k-mesh for the density and further k-points of its own for the field's response): 47 s on 4 vCPUs (AMD EPYC).", "phono3py and FourPhonon, phonon Boltzmann transport with three-phonon scattering and randomly sampled four-phonon processes, after a fit of force constants to given forces (4 atoms, 3,971 three-phonon q-points): 5.0 min on 16 vCPUs (AMD EPYC).", "Together these used 5.2 vCPU-hours."]}}